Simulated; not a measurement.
{"formula": "Y2Sc2Ga2O", "space_group": "I4/mmm", "property": "electric field gradients and quadrupole couplings", "method": {"name": "r²SCAN", "program": "dft", "known_error": "In our tests on 74 crystals, 83 quadrupole couplings of various elements lay typically 10% from the measured ones, and within 25% four times in five, though small ones can be far off."}, "notes": ["The gradients are for atoms at rest. Vzz is the tensor's principal value of largest size. A coupling is the size of eQVzz/h, for the isotope's tabulated quadrupole moment Q (Stone, IAEA, INDC(NDS)-0833, 2021)."], "caution": "Some of these results are doubtful; see the notes after them.", "structure": {"cell": {"a": 4.295, "c": 15.4}, "sites": [["Y", "4e", 0, 0, 0.1685], ["Sc", "4c", 0, 0.5, 0], ["Ga", "4e", 0, 0, 0.3693], ["O", "2a", 0, 0, 0]], "relaxed_in": "r²SCAN", "starting_structure": "a calculated one from the Alexandria database"}, "values": {"sites": {"Y": {"Vzz_1e21_V_per_m2": 2.33, "asymmetry": 0.0}, "Sc": {"Vzz_1e21_V_per_m2": -2.41, "asymmetry": 0.3, "isotope": "45Sc", "quadrupole_coupling_size_MHz": 12.8, "highest_NQR_line_MHz": 2.73}, "Ga": {"Vzz_1e21_V_per_m2": -0.83, "asymmetry": 0.0, "Vzz_axis": "along c (towards a neighbouring Y)", "isotope": "69Ga", "quadrupole_coupling_size_MHz": 3.42, "highest_NQR_line_MHz": 1.71}, "O": {"Vzz_1e21_V_per_m2": 2.51, "asymmetry": 0.0, "isotope": "17O", "quadrupole_coupling_size_MHz": 1.55, "highest_NQR_line_MHz": 0.466}}}, "ground_state": {"method": "r²SCAN", "program": "dft", "energy_above_hull_meV_per_atom": 0, "magnetic_order": "none"}, "notes_on_the_results": {"notes": ["By Löwdin's projections, Ga's p orbital along the axis of Vzz holds 1.01 electrons, and the two across it 0.96 each on average. These counts move charge from anions to cations, so they compare only between sites with like neighbours, and to about 0.03 electron. In our tests an imbalance of under 0.2 electron followed the gradient poorly.", "At Y, Sc and O, a coarser mesh of k-points may change the gradient by up to a quarter, or by 0.04 × 10²¹ V/m² where it is small."]}, "run_times": {"this_property": ["r²SCAN single point with electric field gradients (7 atoms, 3,087 k-points): 13 s on 16 vCPUs (AMD EPYC).", "r²SCAN single point with electric field gradients (7 atoms, 1,728 k-points): 20 s on 4 vCPUs (AMD EPYC).", "r²SCAN single point (7 atoms, 800 k-points): 22 s on 4 vCPUs (AMD EPYC).", "Together these used 6.3 vCPU-minutes."]}}